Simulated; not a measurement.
{"formula": "Ba2YMoO6", "space_group": "P-1", "property": "vacancy", "of": {"defect": "Ba vacancy", "charge": 0}, "method": {"name": "r²SCAN+U (U = 2.7 eV on Mo) supercell, relaxed in a fixed cell", "program": "dft", "known_error": ""}, "notes": ["It is in an antiferromagnetic supercell of 80 atoms that repeats every 10.4 Å.", "In the compound the chemical potential of Ba is at most its element's, and wherever it is lower, the vacancy costs less by as much.", "Only the neutral defect was calculated, though in a crystal with a gap a charged one may cost less.", "The remaining notes are on the crystal's structure and ground state.", "The crystal's structure is within 0.1 Å of space group C2/m.", "The gap in r²SCAN+U may be too narrow, but a U on Mo or W can also open a gap in a crystal that is really a metal.", "r²SCAN+U can choose the wrong magnetic order, or give one to a crystal that really has none.", "A U can give moments to a compound with one d electron that really has none, as it does the metal SrVO₃, and VO₂, whose ions really pair.", "With a U, an order of the d orbitals can distort a crystal far more than it really does."], "caution": "The crystal's structure or ground state is in some doubt; see the notes after the results.", "structure": {"cell": {"a": 5.915, "b": 5.927, "c": 5.932, "alpha": 119.29, "beta": 119.25, "gamma": 91.13}, "sites": [["Ba", "2i", 0.249, 0.7485, 0.4977], ["Y", "1a", 0, 0, 0], ["Mo", "1e", 0.5, 0.5, 0], ["O", "2i", 0.2407, 0.7157, 0.9993], ["O", "2i", 0.2648, 0.2647, 0.5247], ["O", "2i", 0.2897, 0.2469, 0.9955]], "relaxed_in": "r²SCAN+U (U = 2.7 eV on Mo)", "starting_structure": "a calculated one from the Materials Cloud three-dimensional crystals database, as copied in the data set Massive Atomic Diversity"}, "values": {"formation_energy_with_its_atom_put_in_its_element_eV": 4.92, "element_as": "bcc Ba (space group Im-3m)", "change_of_net_moment_muB": 0.0}, "ground_state": {"method": "r²SCAN+U", "program": "dft", "energy_above_hull_meV_per_atom": 0, "magnetic_order": "antiferromagnetic"}, "notes_on_the_results": {"notes": ["A magnetic order or a slight distortion makes its Ba atoms unlike, and this is the cheapest that was calculated.", "Relaxing moves the nearest atoms: 12 O by between 0.02 Å inwards and 0.19 Å outwards.", "The crystal's gap in r²SCAN+U is 0.91 eV, and the vacancy leaves no level deep in it, and no free electrons or holes.", "If Ba's charge in the crystal is +2, as was assumed, its vacancy leaves two holes. A U can hold them on single atoms, so relaxations were started with them on chosen atoms, and with none chosen. In the lowest, they go mainly to 2 Mo at 3.6 Å from the empty site. The moment within those atoms' spheres is 0.0 μB, against 0.5 in the crystal. Of the three starts, one ended in that state. The start on 2 Mo at 3.6 Å ended with them on 2 Mo at 3.6 Å, 0.05 eV higher. The start on 1 Mo at 3.6 Å and 1 Mo at 6.9 Å ended with them on 1 Mo at 3.6 Å and 1 Mo at 6.9 Å, 0.13 eV higher. No start put a lone hole on a single anion. Other placements may be lower.", "A learned potential (PET-OMat) gave DFT its first guesses. It also pushed the atoms around this vacancy to look for other minima, and the lowest that it reached in that way led DFT to the same energy as another starting structure. Two further starting structures for DFT, on one of the sites, had a new bond between two of the vacancy's anions. Those gave no clearly lower form. Also relaxed: another Ba, at the same energy (its largest move is O's 0.22 Å).", "The remaining notes are on the crystal's structure and ground state.", "The crystal's relaxation began in space group Fm-3m with 10 atoms in the primitive cell, and didn't keep that symmetry.", "Against the structure on which the magnetic orders were first compared, the lowest one's relaxation strains the crystal by up to 1.5% and shifts atoms by up to 0.20 Å."]}, "run_times": {"this_property": ["The learned potential PET-OMat, relaxations of a supercell with a vacancy (79 atoms, 2 defect positions): 37 s on 16 vCPUs (Intel Xeon).", "r²SCAN+U relaxation in a fixed cell, 20 runs (8 k-points, spin-polarised): from 3.8 min (79 atoms, 8 steps) to 23 min (79 atoms, 18 steps) on 16 vCPUs (Intel Xeon), summing to 3.1 h.", "r²SCAN+U single point, 6 runs (spin-polarised): from 39 s (40 atoms, 16 k-points) to 11 min (79 atoms, 48 k-points) on 16 vCPUs (Intel Xeon), summing to 37 min.", "Together these used 59 vCPU-hours.", "Its runs, timed or not, include those on the perfect crystal, but not any shared ones behind its element's energy."]}}